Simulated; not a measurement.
{"formula": "Li2MgIr", "space_group": "P-43m", "property": "surface energy and work function", "of": {"face": "(1 1 1)", "terminations": ["3 Li, with LiMg3 at 0.82 Å beneath it as cut", "Li, with Li3Mg at 0.68 Å beneath it as cut"]}, "method": {"name": "r²SCAN on a slab", "program": "dft", "known_error": "In our r²SCAN tests, work functions were 0.2 eV too low on average and up to 0.7 (37 faces of 16 crystals), and five elements' mean surface energies within 21% of measurement; compounds' are untested."}, "notes": ["The surface stress is rough: in our test on one face of a metal, it went from 0.8 to 1.9 N/m with the mesh and the thickness.", "The cut breaks 24.4 Li–Mg (2.74 to 3.08 Å), 10.7 Li–Ir (2.64 to 2.95 Å), 9.2 Li–Li (2.60 Å), 6.1 Mg–Ir (2.67 to 2.69 Å) and 4.6 Mg–Mg (3.08 Å) bonds per nm², for the two new faces together.", "The slab's two sides differ, so its energy and stress are their means, and any pair of numbers is in the order of the terminations.", "The slab is bare and stoichiometric. A learned potential (PET-OMat) chose its cut and starting positions, from which r²SCAN relaxed it, with its middle held. A reconstruction may have been missed, and no other thickness was tried.", "The values leave out spin–orbit coupling."], "structure": {"cell": {"a": 6.151}, "sites": [["Li", "1a", 0, 0, 0], ["Li", "3d", 0.5, 0, 0], ["Li", "4e", 0.2308, 0.2308, 0.2308], ["Mg", "1b", 0.5, 0.5, 0.5], ["Mg", "3c", 0, 0.5, 0.5], ["Ir", "4e", 0.7526, 0.7526, 0.7526]], "relaxed_in": "r²SCAN", "starting_structure": "a calculated one from the Materials Project", "slab": {"atoms": 48, "thickness_A": 10.7, "surface_cell": {"a": 8.7, "b": 8.7, "gamma": 60.0}}}, "values": {"mean_surface_energy_J_per_m2": 1.05, "work_function_eV": [3.23, 3.12], "mean_tensile_surface_stress_averaged_over_directions_N_per_m": 1.2, "outer_atoms_move_out_from_slab_middle_A": [{"Li": -0.06}, {"Li": -0.2}]}, "ground_state": {"method": "r²SCAN", "program": "dft", "energy_above_hull_meV_per_atom": 122, "magnetic_order": "none"}, "notes_on_the_results": {"notes": ["Another cut of this face gives 1.03 J/m², as the mean of its two sides."]}, "run_times": {"this_property": ["The learned potential PET-OMat, first guess at the structure, which DFT may not use (16 atoms): 7 s on 4 vCPUs (AMD EPYC).", "The learned potential PET-OMat, screening and relaxations of candidate slabs, 3 runs (at most 112 atoms): from 80 s (1 face) to 3.4 min (8 faces) on 16 vCPUs (AMD EPYC), summing to 6.2 min.", "r²SCAN relaxation in a fixed cell (48 atoms, 25 k-points, cell with vacuum, 4 steps): 2.2 min on 4 vCPUs (Intel Xeon Platinum 8375C).", "r²SCAN relaxation in a fixed cell, 4 runs (cell with vacuum): from 40 s (32 atoms, 36 k-points, 5 steps) to 3.7 min (96 atoms, 15 k-points, 4 steps) on 16 vCPUs, summing to 7.9 min.", "r²SCAN single point, 6 runs: from 35 s (48 atoms, 49 k-points, cell with vacuum) to 4.1 min (96 atoms, 28 k-points, cell with vacuum) on 16 vCPUs, summing to 11 min.", "r²SCAN single point, 4 runs: from 59 s (16 atoms, 891 k-points) to 12 min (32 atoms, 532 k-points) on 4 vCPUs (Intel Xeon 6975P-C), summing to 18 min.", "Together these used 8.1 vCPU-hours.", "These runs were for 5 cuts of its faces together."]}}